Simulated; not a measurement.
{"formula": "Sr2InF7", "space_group": "P2_1/c", "property": "dielectric response", "method": {"name": "r²SCAN perturbation theory, at 0 K", "program": "dft", "known_error": "In our tests against measurements, in r²SCAN, electronic permittivities of main-group and closed-shell compounds were typically 4% too high (65 crystals), and static ones under 20 were 4% off (85, mostly measured at room temperature)."}, "notes": ["The indices and the reflectance, at normal incidence, hold well below the gap and above the vibrations, and the polarisability is by Clausius and Mossotti's relation. A single permittivity is a mean over directions, and the single index and the reflectance follow from the mean electronic permittivity. The principal indices are listed lowest first, and the birefringence is their spread.", "Tensors have x along a and y in the plane of a and b, and a Born tensor is that of the atom at its site's listed position, with a row for each direction of the field. An element's sites are numbered in the structure's order.", "The listed frequencies are harmonic, at Γ and transverse, with each degenerate set given once. Stability away from Γ wasn't calculated.", "The remaining notes are on the crystal's structure and ground state.", "The gap of a halide in r²SCAN is typically 25 to 35% too narrow, by our tests."], "structure": {"cell": {"a": 5.46, "b": 12.288, "c": 8.302, "beta": 90.65}, "sites": [["Sr", "4e", 0.2366, 0.0622, 0.3244], ["Sr", "4e", 0.2359, 0.7211, 0.4457], ["In", "4e", 0.2795, 0.1251, 0.7874], ["F", "4e", 0.0126, 0.2448, 0.3065], ["F", "4e", 0.0139, 0.1043, 0.5899], ["F", "4e", 0.2003, 0.5419, 0.2879], ["F", "4e", 0.2079, 0.1414, 0.0348], ["F", "4e", 0.368, 0.5729, 0.6256], ["F", "4e", 0.4941, 0.1042, 0.5745], ["F", "4e", 0.4947, 0.229, 0.2981]], "relaxed_in": "r²SCAN", "starting_structure": "a measured one from the Crystallography Open Database"}, "values": {"static_permittivity": 8.03, "electronic_permittivity": 2.33, "ionic_permittivity": 5.7, "refractive_index": 1.53, "principal_refractive_indices": [1.52, 1.528, 1.529], "birefringence": 0.009, "reflectance_below_the_gap": 0.043, "electronic_polarisability_Å3_per_formula_unit": 10.2, "static_permittivity_tensor": [[9.12, 0, -0.23], [0, 7.57, 0], [-0.23, 0, 7.4]], "electronic_permittivity_tensor": [[2.32, 0, 0.01], [0, 2.33, 0], [0.01, 0, 2.33]], "born_charges_e": [{"site": "Sr1", "mean": 2.48, "tensor": [[2.33, -0.02, -0.01], [0.02, 2.63, 0.08], [0.03, 0.01, 2.49]]}, {"site": "Sr2", "mean": 2.48, "tensor": [[2.49, -0.05, 0.04], [0, 2.39, -0.1], [0.01, -0.15, 2.56]]}, {"site": "In", "mean": 3.16, "tensor": [[3.19, -0.05, 0.06], [-0.05, 3.15, 0.1], [0.05, 0.05, 3.13]]}, {"site": "F1", "mean": -1.19, "tensor": [[-1.2, -0.13, 0.01], [-0.13, -1.22, -0.03], [0.01, -0.04, -1.15]]}, {"site": "F2", "mean": -1.17, "tensor": [[-1.17, -0.02, -0.12], [0, -1.12, 0], [-0.11, 0, -1.23]]}, {"site": "F3", "mean": -1.15, "tensor": [[-1.09, 0.15, -0.09], [0.13, -1.51, -0.11], [-0.08, -0.15, -0.86]]}, {"site": "F4", "mean": -1.14, "tensor": [[-1.06, 0.08, 0.12], [0.08, -0.85, 0.03], [0.11, 0.02, -1.51]]}, {"site": "F5", "mean": -1.15, "tensor": [[-1.24, -0.11, -0.13], [-0.13, -1.13, 0.24], [-0.13, 0.23, -1.07]]}, {"site": "F6", "mean": -1.15, "tensor": [[-1.12, -0.01, 0.06], [-0.02, -1.05, -0.03], [0.07, -0.03, -1.29]]}, {"site": "F7", "mean": -1.17, "tensor": [[-1.14, 0.05, 0.05], [0.07, -1.3, -0.02], [0.04, -0.02, -1.07]]}], "infrared_active_frequencies_cm-1": [66, 77, 102, 106, 111, 113, 115, 123, 123, 139, 139, 142, 143, 146, 155, 163, 163, 172, 172, 181, 184, 186, 186, 193, 194, 203, 207, 219, 222, 234, 241, 244, 248, 251, 264, 278, 286, 293, 309, 315, 318, 325, 327, 347, 356, 358, 359, 369, 381, 392, 393, 402, 417, 432, 464, 469, 473], "permittivity_that_each_adds": [0.06, 0.0, 0.45, 0.01, 0.19, 0.2, 0.02, 0.32, 0.2, 0.21, 0.0, 0.21, 0.17, 0.04, 0.04, 0.04, 0.14, 0.22, 0.06, 0.0, 0.14, 0.01, 0.06, 0.09, 0.13, 0.02, 0.18, 0.02, 0.08, 0.42, 0.03, 0.35, 0.21, 0.6, 0.08, 0.02, 0.05, 0.1, 0.07, 0.03, 0.01, 0.02, 0.05, 0.01, 0.01, 0.0, 0.03, 0.01, 0.07, 0.05, 0.01, 0.02, 0.09, 0.04, 0.01, 0.0, 0.0], "other_optical_frequencies_cm-1": [65, 75, 79, 81, 90, 98, 100, 100, 112, 113, 121, 123, 132, 136, 136, 146, 149, 156, 157, 167, 176, 180, 183, 191, 197, 200, 201, 210, 213, 218, 229, 240, 243, 252, 255, 269, 271, 278, 281, 298, 307, 312, 315, 324, 327, 331, 339, 346, 348, 363, 369, 386, 392, 392, 410, 415, 421, 449, 469, 471], "highest_polar_longitudinal_frequency_cm-1": 481}, "ground_state": {"method": "r²SCAN", "program": "dft", "energy_above_hull_meV_per_atom": 0, "magnetic_order": "none"}, "notes_on_the_results": {"notes": ["Of the 5.70 that the ions add to the mean permittivity, 0.60 comes from the vibration at 251 cm⁻¹ (kinetic energy 79% F and 16% In). The lowest vibration that adds 0.1 or more is at 102 cm⁻¹ (43% F, 32% Sr and 24% In), and adds 0.45. The polar vibrations' mean frequency, weighted by what each adds and taken over inverse squares, is 162 cm⁻¹. That leaves out those under 102 cm⁻¹, which together add only 0.06.", "The lowest optical vibration's kinetic energy is 38% In, 36% Sr and 26% F, and the highest one's 87% F and 10% In.", "The structure's symmetry forbids piezoelectricity."]}, "run_times": {"this_property": ["r²SCAN DFPT Γ-point phonons, permittivity and Born charges with their ground state (40 atoms, 24 k-points, further k-points of its own for the field's response): 2.8 min on 16 vCPUs (AMD EPYC)."]}}